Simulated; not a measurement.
{"formula": "ZrNiAuAl", "space_group": "P-6m2", "property": "relaxed structure and formation energy", "method": {"name": "r²SCAN", "program": "our DFT code", "known_error": "On alloys and other crystals with few anions or none in our tests, it missed measured formation enthalpies by 0.05 eV per atom and volumes by 1.5% on average. Its competing phases and elements may have used any of our builds. Put on one zero, their energies agreed within 0.13 meV per atom in nine of ten, but about one magnetic run in fifty ended in another state."}, "notes": ["A learned potential took the relaxation's first steps, and DFT finished it. No distortion of lower symmetry was looked for, except any that an order of spins or orbitals brings, so the crystal may be unstable against one.", "The values with spin–orbit coupling rest on a further run, with no atom moved. All the others leave it out. In our tests on six compounds, our DFT code and VASP differed by 0.01 eV per atom on average in the coupling's effect on the formation energy.", "The hull is built from a list of measured and predicted phases of these elements, in the same method. Most of those were relaxed by a learned potential and then loosely by DFT, which in a few left the potential's cell as it was.", "In our tests the cohesive energies of 22 transition metals missed by 0.4 eV per atom on average, and a compound carries its elements' errors in proportion.", "The states at the Fermi level are averaged over about 0.1 eV.", "A label such as Zr1 counts that element's sites, in the structure's order.", "The formation energy is relative to ω-Zr (lower in r²SCAN than its usual form), ferromagnetic fcc Ni, fcc Au and fcc Al.", "Our list of phases has no other structure of this formula, so none was compared."], "caution": "Some of these results are doubtful; see the notes after them.", "structure": {"cell": {"a": 4.255, "c": 8.385}, "sites": [["Zr", "1a", 0, 0, 0], ["Zr", "1d", "1/3", "2/3", 0.5], ["Ni", "2g", 0, 0, 0.3354], ["Au", "2h", "1/3", "2/3", 0.1689], ["Al", "2i", "2/3", "1/3", 0.288]], "relaxed_in": "r²SCAN", "before_relaxation": {"source": "a calculated one from the Open Quantum Materials Database", "space_group": "P-6m2", "cell": {"a": 4.292, "c": 8.453}, "sites": [["Zr", "1a", 0, 0, 0], ["Zr", "1d", "1/3", "2/3", 0.5], ["Ni", "2g", 0, 0, 0.3369], ["Au", "2h", "1/3", "2/3", 0.1683], ["Al", "2i", "2/3", "1/3", 0.2903]]}}, "values": {"formation_energy_eV_per_atom": -0.626, "energy_above_hull_meV_per_atom": 43, "cohesive_energy_eV_per_atom": 4.97, "band_gap_eV": 0.0, "states_at_fermi_level_per_eV_per_atom": 0.52, "unenhanced_sommerfeld_coefficient_mJ_per_K2_per_mol_of_atoms": 1.22, "density_g_per_cm3": 9.44, "volume_Å3_per_atom": 16.43, "magnetic_order": "none", "list_of_orders": [{"order": "parallel spins", "energy_meV_per_magnetic_atom": -1.8}, {"order": "no moments", "energy_meV_per_magnetic_atom": 0}], "formation_energy_with_spin_orbit_eV_per_atom": -0.655, "band_gap_with_spin_orbit_eV": 0.0, "states_at_fermi_level_with_spin_orbit_per_eV_per_atom": 0.52, "dimensions_of_bonding": 3, "is_polar": false, "nearest_neighbours_Å": {"Ni–Al": 2.49, "Au–Al": 2.65, "Zr–Au": 2.78, "Zr–Ni": 2.81}, "neighbours": {"Zr1": "2 Ni at 2.81 Å and 6 Au at 2.84 Å", "Zr2": "2 Au at 2.78 Å, 6 Ni at 2.82 Å and 6 Al at 3.03 Å", "Ni": "3 Al at 2.49 Å, 1 Ni at 2.76 Å, 4 Zr (1 at 2.81 and 3 at 2.82 Å) and 3 Au at 2.83 Å", "Au": "3 Al at 2.65 Å, 4 Zr (1 at 2.78 and 3 at 2.84 Å), 3 Ni at 2.83 Å and 1 Au at 2.83 Å", "Al": "3 Ni at 2.49 Å, 3 Au at 2.65 Å and 3 Zr at 3.03 Å"}, "shortest_distances_of_other_pairs_Å": {"Al–Al": 3.56}, "lowest_mixture_of_other_formulas": [{"formula": "Zr7Au10", "space_group": "Cmce", "share_of_atoms": 0.354, "formation_energy_eV_per_atom": -0.652, "structure_is_by_analogy": true}, {"formula": "NiAl", "space_group": "Pm-3m", "share_of_atoms": 0.292, "formation_energy_eV_per_atom": -0.676, "structure_is_from": "the Materials Project"}, {"formula": "Zr3NiAu2Al3", "space_group": "P-62m", "share_of_atoms": 0.188, "formation_energy_eV_per_atom": -0.721, "structure_is_from": "OQMD"}, {"formula": "Ni2ZrAl", "space_group": "P6_3/mmc", "share_of_atoms": 0.167, "formation_energy_eV_per_atom": -0.639, "structure_is_from": "OQMD"}], "energy_above_that_mixture_meV_per_atom": 43}, "notes_on_the_results": {"notes": ["This is the lowest state found from eight collinear starts. The list's distances and energies, per Ni, are from rougher runs with fewer k-points, on the structure relaxed from parallel spins. With the two compared states relaxed and with the full k-points, the lowest of them loses its moments."]}, "run_times": {"relaxation_and_ground_state": ["The learned potential PET-OMat, first guess at the structure, which DFT may not use (8 atoms): 6 s on 4 vCPUs (Intel Xeon).", "Our DFT code, r²SCAN single point, 13 runs: from 10 s (8 atoms, 320 k-points, light settings) to 92 s (8 atoms, 864 k-points, spin-polarised) on 4 vCPUs (Intel Xeon), summing to 7.2 min.", "Our DFT code, r²SCAN single point, 2 runs (16 atoms, 256 k-points, spin-polarised, light settings): 33 to 42 s each on 16 vCPUs (Intel Xeon).", "Our DFT code, r²SCAN relaxation (8 atoms, 405 k-points, 6 steps): 39 s on 4 vCPUs (Intel Xeon).", "Our DFT code, r²SCAN single point with band energies (8 atoms, 405 k-points, bands at 158 k-points): 36 s on 4 vCPUs (Intel Xeon).", "Our DFT code, r²SCAN single point with density of states (8 atoms, 196 k-points, 1,568-point k-mesh for the density of states): 26 s on 4 vCPUs (Intel Xeon).", "Our DFT code, r²SCAN+SOC single point with density of states (8 atoms, 196 k-points, 1,568-point k-mesh for the density of states): 24 s on 16 vCPUs (Intel Xeon).", "Together these used 62 vCPU-minutes."]}}